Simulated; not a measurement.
{"formula": "Cr3(P2O7)2", "space_group": "P-1", "property": "magnetic ground state among collinear orders", "method": {"name": "r²SCAN+U (U = 1 eV on Cr)", "program": "dft", "known_error": "On oxides and halides with a U in our tests, it told rightly whether a magnet has a net moment or is an antiferromagnet in 158 of 184, missed measured ordered moments by 0.3 μB on average, and gave an order to 10 of 11 that really have none. Its competing phases and elements may have used any of our builds. Put on one zero, their energies agreed within 0.13 meV per atom in nine of ten, but about one magnetic run in fifty ended in another state."}, "notes": ["The moments are spins alone, and a site's is that within a sphere whose radius is about 0.4 of its atom's shortest bond.", "A label such as Cr1 counts that element's sites, in the structure's order.", "A crystal with this formula and space group has been made, but this one began from another, predicted structure, and needn't have the same arrangement of atoms.", "In our tests on oxides, the gap in r²SCAN with a U missed measured ones by 0.5 eV on average, and was about as often too wide as too narrow."], "caution": "Some of these results are doubtful; see the notes after them.", "values": {"magnetic_order": "antiferromagnetic", "kind_of_order_is_decided_in_this_method": true, "net_moment_μB_per_formula_unit": 0.0, "site_moments_μB": {"Cr1": [3.22, -3.22], "Cr2": [2.46, -2.46]}, "list_of_orders": [{"order": "the ground state's order (spins opposed in none of the Cr2–Cr2 pairs at 3.12 Å, all at 4.58 Å and none of the Cr1–Cr2 pairs at 4.97 Å)", "energy_meV_per_magnetic_atom": -1.5}, {"order": "spins opposed in none of the Cr2–Cr2 pairs at 3.12 Å, none at 4.58 Å and all of the Cr1–Cr2 pairs at 4.97 Å", "energy_meV_per_magnetic_atom": -0.7}, {"order": "spins opposed in all of the Cr2–Cr2 pairs at 3.12 Å, none at 4.58 Å and none of the Cr1–Cr2 pairs at 4.97 Å", "energy_meV_per_magnetic_atom": -0.7}, {"order": "parallel spins", "energy_meV_per_magnetic_atom": 0}]}, "structure": {"cell": {"a": 5.317, "b": 6.916, "c": 7.201, "alpha": 79.07, "beta": 79.9, "gamma": 71.39}, "sites": [["Cr", "1a", 0, 0, 0], ["Cr", "2i", 0.1901, 0.5138, 0.31], ["P", "2i", 0.2243, 0.7318, 0.6595], ["P", "2i", 0.3283, 0.3459, 0.9131], ["O", "2i", 0.0848, 0.9381, 0.7198], ["O", "2i", 0.0594, 0.6506, 0.5469], ["O", "2i", 0.2269, 0.5871, 0.8606], ["O", "2i", 0.1284, 0.2657, 0.8424], ["O", "2i", 0.3079, 0.3138, 0.1276], ["O", "2i", 0.3827, 0.7191, 0.1807], ["O", "2i", 0.5106, 0.681, 0.564]], "relaxed_in": "r²SCAN+U (U = 1 eV on Cr)", "starting_structure": "a calculated one from the Materials Project"}, "ground_state": {"method": "r²SCAN+U", "program": "dft", "energy_above_hull_meV_per_atom": 95}, "notes_on_the_results": {"notes": ["By their coarse meshes of k-points, the list's energies can be several meV off.", "The crystal's relaxation moved far from the starting structure.", "Another structure of this formula, one from the Materials Project in space group P-1 too but with its atoms arranged differently, lies 89 meV per atom below the crystal.", "Spins are parallel out to 3.62 Å, and opposed in all of the Cr2–Cr2 pairs at 4.58 Å and in none of the Cr1–Cr2 pairs at 4.97 Å. The spins form (100) layers 0.9 to 3.1 Å apart, three up and three down.", "This is the lowest state found from 22 collinear starts. The list's distances and energies, per Cr, are from rougher runs with fewer k-points, on the structure relaxed from parallel spins. With the full k-points, and relaxed only where that promised a gain, this state lies 1.5 meV per Cr below parallel spins. Relaxing this order promised next to no gain, so its structure is the one to which the parallel start relaxed. The list leaves out further states, from −0.5 up.", "The electrons with a U may settle in several states, and this is the lowest that a search found in this cell."]}}